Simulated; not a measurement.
{"formula": "Ba2AuIn", "space_group": "P4/mmm", "property": "relaxed structure and formation energy", "method": {"name": "r²SCAN", "program": "dft", "known_error": "On alloys and other crystals with few anions or none in our tests, it missed measured formation enthalpies by 0.05 eV per atom and volumes by 1.5% on average. Its competing phases and elements may have used any of our builds. Put on one zero, their energies agreed within 0.13 meV per atom in nine of ten, but about one magnetic run in fifty ended in another state."}, "notes": ["A learned potential took the relaxation's first steps, and DFT finished it. No distortion of lower symmetry was looked for, except any that an order of spins or orbitals brings, so the crystal may be unstable against one.", "The values with spin–orbit coupling rest on a further run, with no atom moved. All the others leave it out.", "The hull is built from a list of measured and predicted phases of these elements, in the same method. Most of those were relaxed by a learned potential and then loosely by DFT, which in a few left the potential's cell as it was.", "In our tests the cohesive energies of 22 transition metals missed by 0.4 eV per atom on average, and a compound carries its elements' errors in proportion.", "The states at the Fermi level are averaged over about 0.1 eV.", "The formation energy is relative to bcc Ba, fcc Au and tetragonal In.", "Our list of phases has no other structure of this formula, so none was compared."], "values": {"formation_energy_eV_per_atom": -0.629, "energy_above_hull_meV_per_atom": 55, "cohesive_energy_eV_per_atom": 3.1, "band_gap_eV": 0.0, "states_at_fermi_level_per_eV_per_atom": 0.69, "unenhanced_sommerfeld_coefficient_mJ_per_K2_per_mol_of_atoms": 1.63, "density_g_per_cm3": 6.94, "volume_Å3_per_atom": 35.08, "magnetic_order": "none", "formation_energy_with_spin_orbit_eV_per_atom": -0.622, "band_gap_with_spin_orbit_eV": 0.0, "states_at_fermi_level_with_spin_orbit_per_eV_per_atom": 0.65, "dimensions_of_bonding": 3, "is_polar": false, "nearest_neighbours_Å": {"Ba–Au": 3.47, "Ba–In": 3.69}, "neighbours": {"Ba": "4 Au at 3.47 Å, 4 In at 3.69 Å and 5 Ba (1 at 4.00 and 4 at 4.01 Å)", "Au": "8 Ba at 3.47 Å [cube]", "In": "8 Ba at 3.69 Å"}, "lowest_mixture_of_other_formulas": [{"formula": "BaAu", "space_group": "Pnma", "share_of_atoms": 0.5, "formation_energy_eV_per_atom": -0.789, "structure_is_from": "the Materials Project"}, {"formula": "BaIn", "space_group": "Cmcm", "share_of_atoms": 0.5, "formation_energy_eV_per_atom": -0.579, "structure_is_from": "the Materials Project"}], "energy_above_that_mixture_meV_per_atom": 55}, "structure": {"cell": {"a": 4.013, "c": 8.712}, "sites": [["Ba", "2g", 0, 0, 0.2297], ["Au", "1c", 0.5, 0.5, 0], ["In", "1d", 0.5, 0.5, 0.5]], "relaxed_in": "r²SCAN", "before_relaxation": {"source": "a calculated one from the Alexandria database", "space_group": "P4/mmm", "cell": {"a": 4.133, "c": 8.407}, "sites": [["Ba", "2g", 0, 0, 0.2344], ["Au", "1c", 0.5, 0.5, 0], ["In", "1d", 0.5, 0.5, 0.5]]}}, "notes_on_the_results": {"notes": ["No lower state came from starting with parallel or opposed spins."]}, "run_times": {"relaxation_and_ground_state": ["The learned potential PET-MAD, first guess at the structure, which DFT may not use (4 atoms): 12 s on 4 vCPUs (AMD EPYC).", "r²SCAN single point, 9 runs: from 8 s (4 atoms, 216 k-points, light settings) to 21 s (8 atoms, 128 k-points, spin-polarised, light settings) on 4 vCPUs (AMD EPYC), summing to 2.1 min.", "r²SCAN relaxation, 2 runs (4 atoms, 294 k-points): 10 s (2 steps) and 21 s (4 steps) on 4 vCPUs (AMD EPYC).", "r²SCAN relaxation (4 atoms, 1,440 k-points, 4 steps): 15 s on 16 vCPUs (AMD EPYC).", "r²SCAN single point with band energies (4 atoms, 294 k-points, bands at 160 k-points): 13 s on 4 vCPUs (AMD EPYC).", "r²SCAN single point with density of states (4 atoms, 1,000 k-points): 17 s on 4 vCPUs (AMD EPYC).", "r²SCAN+SOC single point with density of states (4 atoms, 1,000 k-points): 18 s on 16 vCPUs (AMD EPYC).", "Together these used 22 vCPU-minutes."]}}